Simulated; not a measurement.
{"formula": "Mg2GeS4", "space_group": "Pnma", "property": "lattice thermal conductivity", "of": {"temperature_K": 600}, "method": {"name": "the phonons' Boltzmann equation with three-phonon, four-phonon and isotope scattering, and wave-like tunnelling between branches, on forces from r²SCAN", "program": "The DFT code, phono3py 4.13 and FourPhonon 1.3, with our own scripts for the force constants", "known_error": "In our test of r²SCAN near 300 K on 7 crystals with such strongly damped phonons, it was typically a factor of 1.4 from the measured value, and mostly too low."}, "notes": ["The crystal is taken as perfectly ordered, and any mixing of its elements on one kind of site, as in a solid solution, would usually lower the conductivity, and greatly if their masses differ widely.", "The conductivity is a mean over directions, for the perfect lattice as it is at 0 K, whether or not that survives to this temperature.", "The force constants were fitted to the forces in 50 randomly displaced supercells, with Born charges found by perturbation theory with r²SCAN.", "The strongest bonds set the cubic forces' share, which says little of a loosely held atom.", "The carriers' medians are weighted by the heat that each mode carries, and that of the free path needn't be the product of the other two. These medians follow whichever modes still carry the heat, so more scattering can raise them.", "Branches are counted from the lowest at each wavevector.", "The phonons' mesh has 189 wavevectors, and a listed mode's share of the heat is that of all its equivalent wavevectors together. The modes nearest Γ also stand for the longer waves that the mesh misses, so their shares, and those of the lowest frequencies, depend on the mesh.", "Tunnelling between branches is in the conductivity, and is left out of the shares of the heat and of the medians.", "The grains' walls are taken to scatter every phonon. The values by axis within one grain have the bulk crystal's tunnelling.", "An element's sites are numbered in the order in which the structure lists them.", "Wavevectors q are in the reciprocal axes of the conventional cell.", "The remaining notes are on the crystal's structure and ground state.", "The gap in r²SCAN is typically 20 to 30% too narrow, by our tests."], "caution": "Some of these results are doubtful; see the notes after them.", "structure": {"cell": {"a": 12.83, "b": 7.463, "c": 6.024}, "sites": [["Mg", "4a", 0, 0, 0], ["Mg", "4c", 0.2307, 0.25, 0.4957], ["Ge", "4c", 0.4107, 0.25, 0.913], ["S", "4c", 0.0685, 0.25, 0.744], ["S", "4c", 0.4075, 0.25, 0.2763], ["S", "8d", 0.167, 0.5179, 0.2492]], "relaxed_in": "r²SCAN", "starting_structure": "a calculated one from the Materials Project"}, "values": {"conductivity_W_per_m_K": 2.2, "conductivity_by_axis_W_per_m_K": {"a": 1.6, "b": 2.1, "c": 2.8}, "isotopically_pure_conductivity_W_per_m_K": 2.2, "conductivity_in_100_nm_grains_W_per_m_K": 1.8, "conductivity_by_axis_within_one_100_nm_grain_W_per_m_K": {"a": 1.3, "b": 1.8, "c": 2.2}, "frequency_below_which_heat_is_carried_in_100_nm_grains_cm-1": {"50%": 65, "90%": 158}, "percent_of_heat_by_the_lowest_three_branches_in_100_nm_grains": 57, "lattice_thermal_diffusivity_mm2_per_s": 1.1, "isochoric_heat_capacity_MJ_per_m3_K": 1.95, "heat_carriers": {"median_free_path_nm": 17, "median_speed_km_per_s": 3.1, "median_lifetime_ps": 5.1, "percent_of_heat_capacity_that_carries_half_the_heat": 0.75}, "frequency_below_which_heat_is_carried_cm-1": {"50%": 58, "90%": 134}, "percent_of_heat_by_frequency_cm-1": {"0 to 50": 42, "50 to 75": 26, "75 to 100": 15, "100 to 125": 6, "125 to 150": 3, "150 to 175": 2, "175 to 200": 1, "200 to 225": 1, "over 225": 4}, "percent_of_heat_by_branch": {"1": 18, "2": 27, "3": 19, "4": 5, "5": 8, "6": 2, "7 to 84": 20}, "modes_that_carry_the_most_heat": [{"branch": 3, "at": "q = (0, 0, 1/9)", "equivalent_wavevectors": 2, "frequency_cm-1": 43, "speed_km_per_s": 6.9, "lifetime_ps": 21, "percent_of_heat": 6.5}, {"branch": 2, "at": "q = (1/3, 0, 1/9)", "equivalent_wavevectors": 4, "frequency_cm-1": 39, "speed_km_per_s": 3.5, "lifetime_ps": 22, "percent_of_heat": 4.3}, {"branch": 2, "at": "q = (0, 1/7, 1/9)", "equivalent_wavevectors": 4, "frequency_cm-1": 33, "speed_km_per_s": 3.6, "lifetime_ps": 26, "percent_of_heat": 4.1}, {"branch": 3, "at": "q = (0, 1/7, 0)", "equivalent_wavevectors": 2, "frequency_cm-1": 36, "speed_km_per_s": 5.4, "lifetime_ps": 16, "percent_of_heat": 3.2}, {"branch": 2, "at": "q = (1/3, 1/7, 1/9)", "equivalent_wavevectors": 8, "frequency_cm-1": 44, "speed_km_per_s": 3.4, "lifetime_ps": 10, "percent_of_heat": 3.1}, {"branch": 3, "at": "q = (1/3, 0, 0)", "equivalent_wavevectors": 2, "frequency_cm-1": 48, "speed_km_per_s": 5.0, "lifetime_ps": 9.4, "percent_of_heat": 2.5}, {"branch": 5, "at": "q = (1/3, 1/7, 1/9)", "equivalent_wavevectors": 8, "frequency_cm-1": 68, "speed_km_per_s": 5.0, "lifetime_ps": 3.4, "percent_of_heat": 2.2}, {"branch": 3, "at": "q = (0, 1/7, 1/9)", "equivalent_wavevectors": 4, "frequency_cm-1": 53, "speed_km_per_s": 5.9, "lifetime_ps": 5.1, "percent_of_heat": 2.2}], "heat_capacity_weighted_anharmonic_linewidth_percent_of_frequency": 4.1, "cubic_forces_at_classical_thermal_displacements_percent_of_harmonic": 24, "four_phonon_percent_of_heat_carrying_phonons_scattering": 9, "tunnelling_percent_of_conductivity": 20}, "ground_state": {"method": "r²SCAN", "program": "dft", "energy_above_hull_meV_per_atom": 0, "magnetic_order": "none"}, "notes_on_the_results": {"notes": ["The conductivity would be 9% higher without four-phonon scattering, and unchanged in the relaxation-time approximation.", "Our own correction for the longest sound waves, which phono3py's mesh samples poorly, gives 12% of the conductivity.", "Tunnelling isn't calculated again for the mean values without four-phonon scattering, with one isotope of each element and in grains, but is held at 0.45 W/(m K).", "By the fitted force constants, the lowest optical mode at Γ is 62 cm⁻¹, moving the atoms mostly along b, with 51% of its kinetic energy on S (20% on S1 and 17% on S3), 33% on Ge and 15% on Mg (15% on Mg1); and the lowest mode of the waves that double the cell, at q = (1/2, 0, 0), is 39 cm⁻¹, moving the atoms mostly along b, with 51% of its kinetic energy on S (24% on S3 and 14% on S1), 31% on Ge and 19% on Mg (10% on Mg1). Under 40 cm⁻¹ the fit can be off by tens of cm⁻¹, and can hide a weak instability.", "At 600 K its phonons are strongly damped. Heat then also shifts their frequencies, which is left out, and can change the value by a third or more.", "A separate calculation of its harmonic spectrum, by frozen waves, found no imaginary mode at its own wavevectors."]}, "run_times": {"this_property": ["Drawing of randomly displaced supercells: 2 s on 4 vCPUs (AMD EPYC).", "r²SCAN single point, 54 runs: from 17 s (112 atoms, 3 k-points) to 50 s (140 atoms, 6 k-points) on 16 vCPUs (AMD EPYC), summing to 25 min.", "r²SCAN DFPT permittivity and Born charges with their ground state (28 atoms, 36 k-points, further k-points of its own for the field's response): 74 s on 16 vCPUs (AMD EPYC).", "phono3py and FourPhonon, phonon Boltzmann transport with three-phonon scattering and randomly sampled four-phonon processes, after a fit of force constants to given forces (28 atoms, 189 three-phonon q-points): 8.3 min on 16 vCPUs (AMD EPYC).", "Together these used 9.2 vCPU-hours."]}}